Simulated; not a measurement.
{"material": "Hf0.5Zr0.5O2 with Sr on 6.25% of the cation sites and Nb on 12.5% of the cation sites, stress-free", "wanted": "its permittivity, stiffness and piezoelectric constants", "series": ["Hf0.5Zr0.5O2 with 2 X on cation sites and 4 Nb on cation sites, in a cell of 32 formula units, stress-free: the element X changes", "Hf0.5Zr0.5O2 with n Sr on cation sites and 2n Nb on cation sites, in a cell of 32 formula units, stress-free: the number n changes", "Fluorite oxides with 2 Sr on cation sites and 4 Nb on cation sites, in a cell of 32 formula units, stress-free: the host changes"], "method": "Plane-wave PAW DFT in our DFT code, at 0 K, in a neutral periodic cell of 32 formula units, Hf13Zr13Nb4Sr2O64, with a smooth cutoff centred at 570 eV (510 in HSE06). Structures were searched with the learned potential PET-MAD, and relaxed on the forces of r²SCAN+rVV10. The cations are in one fixed quasi-random arrangement. The search for the tetragonal phase leans against forms in which Hf and Zr lose their eighth bond, so such a form can lie lower. The cell's edges are relaxed and its angles held, but for the monoclinic one. Values in r²SCAN, PBEsol, LDA and HSE06 are each relaxed again in that functional, on its own lattice. Gaps are between the last filled and the first empty level on four k-points that include Γ, after a search for lower electronic states. Optical permittivities and Born charges are by perturbation theory, on k-points that our DFT code refines. The ions' harmonic response, the stiffness and the Berry phases are by finite differences on the k-point (¼, ¼, ¼), and in HSE06 on those four points.", "definitions": "Permittivities are relative and at fixed strain, stiffnesses are at fixed field, and piezoelectric constants are the proper ones. All are those of one domain, with no part from moving walls, hopping defects or a change of phase. Axes 1, 2 and 3 are x, y and z, which lie along or near each cell's a, b and c. In the polar phase a is the long axis, and c points along the polarisation as counted from the fluorite structure. The tetragonal phase has a cell like the fluorite's, and its fourfold axis is that of its largest shift, which is usually a. d33f is along c, with the plane across it clamped. A mean is a third of the trace. The effective polar frequency is that at which one vibration with all the Born charges' strength would give the ions' part of the permittivity. The shifts are means along axis 3, for a field or a strain along it, and linearity is tested only there. Coordinations are Hoppe's effective ones.", "known_errors": ["Mean errors of r²SCAN+rVV10 against measurements at room temperature, with marks that were set beforehand: monoclinic and polar fluorites' static permittivity, 17% on 4 values (mark 25%); bulk yttria-stabilised zirconia's static permittivity, 21% on 4 values (mark 20%) and 44% on 1 change with doping, which misses; doped tetragonal and cubic films' static permittivity, 41% on 6 values (mark 25%), which misses; yttria-stabilised zirconia's optical permittivity, 9% on 1 value (mark 10%).", "For HfO2 and its alloys alone, the sizes were off by these amounts: static permittivity −31 to +145% (8 values).", "For ZrO2 and its alloys alone, the sizes were off by these amounts: static permittivity −11 to +27% (6 values); optical permittivity +9% (1 value).", "Laboratories differ by up to about half on these permittivities. Stiffnesses, piezoelectric constants, strained films and uncompensated vacancies weren't checked against measurements.", "Against denser k-meshes, in one or two doped cells, the semilocal permittivities, stiffnesses and e33 moved by 0.2% at most, and the shears' e by under 2%, but the one k-point splits tetragonal HfO2's two equal principal values by up to 6%.", "In 16 polar cells VASP, along our DFT code's patterns of shifts, differed on average by 2.9% in the ions' part of ε33, 3.7% in e33 and 0.6% in C33.", "In 3 doped hafnias, the standard deviation between two or three quasi-random arrangements was 0 to 2% in the monoclinic phase's mean static permittivity, 1 to 5% in the polar one's, 18 to 39% in the tetragonal one's and 7 to 43% in e33.", "In 5 doped zirconias, the standard deviation between two or three quasi-random arrangements was 0 to 1% in the monoclinic phase's mean static permittivity, 1 to 10% in the polar one's, 2 to 7% in the tetragonal one's and 3 to 32% in e33."], "doubts": ["Some of these results are doubtful; see the notes after them."], "phases": {"polar orthorhombic (Pca2₁)": {"mean_static_permittivity": {"r²SCAN+rVV10": 27.5, "r²SCAN": 29.1, "PBEsol": 29.0, "LDA": 26.8, "HSE06": 28.6}, "static_permittivity_11_22_33": {"r²SCAN+rVV10": [22.2, 31.2, 29.1], "r²SCAN": [22.7, 33.4, 31.1], "PBEsol": [23.6, 33.4, 30.1], "LDA": [22.2, 30.4, 27.7], "HSE06": [22.0, 32.9, 31.1]}, "mean_optical_permittivity": {"r²SCAN+rVV10": 5.02, "r²SCAN": 4.99, "PBEsol": 5.47, "LDA": 5.49, "HSE06": 4.63}, "e33_C_per_m2": {"r²SCAN+rVV10": -1.26, "r²SCAN": -1.25, "PBEsol": -1.18, "LDA": -1.27, "HSE06": -1.42}, "e31_C_per_m2": {"r²SCAN+rVV10": -2.17, "r²SCAN": -2.69, "PBEsol": -2.02, "LDA": -1.42, "HSE06": -3.08}, "e32_C_per_m2": {"r²SCAN+rVV10": -2.13, "r²SCAN": -2.26, "PBEsol": -2.01, "LDA": -1.88, "HSE06": -2.3}, "e15_C_per_m2": {"r²SCAN+rVV10": -0.16, "r²SCAN": -0.25, "PBEsol": -0.14, "LDA": -0.04, "HSE06": -0.33}, "e24_C_per_m2": {"r²SCAN+rVV10": 0.98, "r²SCAN": 0.98, "PBEsol": 1.04, "LDA": 1.04, "HSE06": 0.82}, "d33_pm_per_V": {"r²SCAN+rVV10": -0.7, "r²SCAN": -0.2, "PBEsol": -0.6, "LDA": -1.5, "HSE06": -0.7}, "d31_pm_per_V": {"r²SCAN+rVV10": -4.9, "r²SCAN": -7.8, "PBEsol": -4.6, "LDA": -1.6, "HSE06": -10.5}, "d32_pm_per_V": {"r²SCAN+rVV10": -4.1, "r²SCAN": -4.0, "PBEsol": -4.0, "LDA": -4.0, "HSE06": -3.4}, "d15_pm_per_V": {"r²SCAN+rVV10": -2.1, "r²SCAN": -3.9, "PBEsol": -2.1, "LDA": -0.5, "HSE06": -5.7}, "d24_pm_per_V": {"r²SCAN+rVV10": 12.7, "r²SCAN": 13.3, "PBEsol": 14.6, "LDA": 13.6, "HSE06": 10.9}, "d33f_pm_per_V": {"r²SCAN+rVV10": -3.32, "r²SCAN": -3.33, "PBEsol": -3.23, "LDA": -3.3, "HSE06": -3.75}, "C11_C22_C33_GPa": {"r²SCAN+rVV10": [322, 364, 380], "r²SCAN": [284, 358, 375], "PBEsol": [313, 352, 365], "LDA": [362, 375, 385], "HSE06": [257, 364, 376]}, "C23_C13_C12_GPa": {"r²SCAN+rVV10": [128, 104, 126], "r²SCAN": [125, 89, 108], "PBEsol": [126, 105, 125], "LDA": [136, 127, 151], "HSE06": [121, 72, 96]}, "C44_C55_C66_GPa": {"r²SCAN+rVV10": [79, 73, 107], "r²SCAN": [76, 65, 100], "PBEsol": [73, 69, 101], "LDA": [78, 79, 111], "HSE06": [78, 59, 98]}, "Hill_bulk_and_shear_moduli_GPa": {"r²SCAN+rVV10": [197, 97], "r²SCAN": [182, 91], "PBEsol": [193, 91], "LDA": [217, 99], "HSE06": [171, 90]}, "gap_eV": {"r²SCAN+rVV10": 3.46, "r²SCAN": 3.49, "PBEsol": 3.05, "LDA": 3.04, "HSE06": 4.7}, "lattice_constants_A": {"r²SCAN+rVV10": [5.267, 5.052, 5.106], "r²SCAN": [5.288, 5.065, 5.119], "PBEsol": [5.257, 5.047, 5.098], "LDA": [5.205, 5.009, 5.057], "HSE06": [5.283, 5.057, 5.111]}, "what_explains_them_in_r²SCAN+rVV10": {"volume_per_cation_site_A3": 33.96, "density_g_per_cm3": 7.757, "by_element": {"Nb": {"coordination": 6.2, "bond_A": 2.036, "bader_charge_e": 2.87, "mean_born_charge_e": 6.19, "shift_against_O_pm_per_MV_per_cm": 1.06, "shift_against_O_pm_per_percent_of_strain": -1.08}, "Hf": {"coordination": 6.6, "bond_A": 2.128, "bader_charge_e": 2.73, "mean_born_charge_e": 5.32, "shift_against_O_pm_per_MV_per_cm": 0.87, "shift_against_O_pm_per_percent_of_strain": -0.89}, "Zr": {"coordination": 6.5, "bond_A": 2.142, "bader_charge_e": 2.69, "mean_born_charge_e": 5.37, "shift_against_O_pm_per_MV_per_cm": 1.15, "shift_against_O_pm_per_percent_of_strain": -1.03}, "Sr": {"coordination": 6.9, "bond_A": 2.395, "bader_charge_e": 1.59, "mean_born_charge_e": 2.65, "shift_against_O_pm_per_MV_per_cm": 0.85, "shift_against_O_pm_per_percent_of_strain": -1.05}, "O": {"coordination": 3.2, "bond_A": 2.123, "bader_charge_e": -1.33, "mean_born_charge_e": -2.64}}, "largest_shear_stress_that_the_held_shape_leaves_GPa": 0.7, "anions'_mean_polar_shift_A": 0.258, "effective_polar_frequency_per_cm": 280, "ions'_part_of_the_permittivity_33": {"linear": 24.1, "between fields of ±1 MV/cm": 24.2}, "with_the_ions_clamped": {"e33_C_per_m2": 0.61, "C33_GPa": 434}, "ions'_part_of_e33_C_per_m2": {"linear": -1.87, "between strains of ±0.5%": -1.87}}}, "tetragonal (P4₂/nmc)": {"mean_static_permittivity": {"r²SCAN+rVV10": 36.9, "r²SCAN": 38.0, "PBEsol": 35.2, "HSE06": 37.7}, "static_permittivity's_principal_values": {"r²SCAN+rVV10": [18.8, 44.8, 46.9], "r²SCAN": [19.0, 42.6, 52.3], "PBEsol": [20.2, 38.2, 47.3], "HSE06": [18.9, 42.2, 52.0]}, "mean_optical_permittivity": {"r²SCAN+rVV10": 4.92, "r²SCAN": 4.88, "PBEsol": 5.36, "HSE06": 4.54}, "Hill_bulk_and_shear_moduli_GPa": {"r²SCAN+rVV10": [154, 53]}, "gap_eV": {"r²SCAN+rVV10": 3.69, "r²SCAN": 3.73, "PBEsol": 3.26, "HSE06": 4.95}, "lattice_constants_A": {"r²SCAN+rVV10": [5.304, 5.083, 5.105], "r²SCAN": [5.341, 5.095, 5.119], "PBEsol": [5.29, 5.079, 5.1], "HSE06": [5.339, 5.087, 5.112]}, "share_of_Hf_and_Zr_with_eight_bonds_of_those_that_vacancies_allow": {"r²SCAN+rVV10": 0.35, "r²SCAN": 0.31, "PBEsol": 0.35, "HSE06": 0.31}, "no_value": {"LDA": "It distorted past our own limits for counting it as that phase. It ended 0.31 Å rms from the pure tetragonal phase, with 2 atoms over 0.7 Å from its sites, and 42% of the way to the polar phase."}, "what_explains_them_in_r²SCAN+rVV10": {"volume_per_cation_site_A3": 34.41, "density_g_per_cm3": 7.657, "by_element": {"Nb": {"coordination": 5.3, "bond_A": 1.965, "bader_charge_e": 2.86, "mean_born_charge_e": 6.21, "shift_against_O_pm_per_MV_per_cm": 1.53}, "Hf": {"coordination": 6.3, "bond_A": 2.123, "bader_charge_e": 2.73, "mean_born_charge_e": 5.3, "shift_against_O_pm_per_MV_per_cm": 1.78}, "Zr": {"coordination": 6.1, "bond_A": 2.132, "bader_charge_e": 2.69, "mean_born_charge_e": 5.39, "shift_against_O_pm_per_MV_per_cm": 2.04}, "Sr": {"coordination": 7.8, "bond_A": 2.44, "bader_charge_e": 1.6, "mean_born_charge_e": 2.6, "shift_against_O_pm_per_MV_per_cm": 1.42}, "O": {"coordination": 3.0, "bond_A": 2.107, "bader_charge_e": -1.33, "mean_born_charge_e": -2.64}}, "largest_shear_stress_that_the_held_shape_leaves_GPa": 0.5, "anions'_mean_tetragonal_shift_along_a_b_c_A": [0.34, 0.04, 0.02], "effective_polar_frequency_per_cm": 234, "ions'_part_of_the_permittivity_33": {"linear": 39.8, "between fields of ±1 MV/cm": 42.5}}}, "monoclinic (P2₁/c)": {"mean_static_permittivity": {"r²SCAN+rVV10": 20.5, "r²SCAN": 21.1, "PBEsol": 21.4, "LDA": 20.1, "HSE06": 20.6}, "static_permittivity's_principal_values": {"r²SCAN+rVV10": [16.3, 21.9, 23.2], "r²SCAN": [16.7, 22.7, 24.0], "PBEsol": [17.0, 22.7, 24.5], "LDA": [16.0, 21.2, 22.9], "HSE06": [16.4, 22.1, 23.3]}, "mean_optical_permittivity": {"r²SCAN+rVV10": 4.88, "r²SCAN": 4.84, "PBEsol": 5.29, "LDA": 5.31, "HSE06": 4.49}, "Hill_bulk_and_shear_moduli_GPa": {"r²SCAN+rVV10": [167, 91]}, "gap_eV": {"r²SCAN+rVV10": 3.41, "r²SCAN": 3.4, "PBEsol": 3.0, "LDA": 3.01, "HSE06": 4.59}, "lattice_constants_A": {"r²SCAN+rVV10": [5.275, 5.126, 5.221], "r²SCAN": [5.316, 5.152, 5.22], "PBEsol": [5.283, 5.13, 5.209], "LDA": [5.224, 5.083, 5.175], "HSE06": [5.321, 5.156, 5.201]}, "what_explains_them_in_r²SCAN+rVV10": {"angles_deg": [90.0, 90.0, 98.9], "volume_per_cation_site_A3": 34.87, "density_g_per_cm3": 7.555, "by_element": {"Nb": {"coordination": 6.2, "bond_A": 2.031, "bader_charge_e": 2.86, "mean_born_charge_e": 6.08, "shift_against_O_pm_per_MV_per_cm": 0.63}, "Hf": {"coordination": 6.6, "bond_A": 2.128, "bader_charge_e": 2.72, "mean_born_charge_e": 5.24, "shift_against_O_pm_per_MV_per_cm": 0.58}, "Zr": {"coordination": 6.7, "bond_A": 2.141, "bader_charge_e": 2.68, "mean_born_charge_e": 5.32, "shift_against_O_pm_per_MV_per_cm": 0.63}, "Sr": {"coordination": 6.8, "bond_A": 2.378, "bader_charge_e": 1.59, "mean_born_charge_e": 2.64, "shift_against_O_pm_per_MV_per_cm": 0.55}, "O": {"coordination": 3.3, "bond_A": 2.123, "bader_charge_e": -1.33, "mean_born_charge_e": -2.61}}, "largest_shear_stress_that_the_held_shape_leaves_GPa": 0.8, "effective_polar_frequency_per_cm": 332, "ions'_part_of_the_permittivity_33": {"linear": 17.0, "between fields of ±1 MV/cm": 17.0}}}}, "changes": {"from": "Hf0.5Zr0.5O2, stress-free", "the polar phase's mean static permittivity": {"r²SCAN+rVV10": 4.6, "r²SCAN": 5.5, "PBEsol": 4.8, "LDA": 4.1, "HSE06": 5.9, "methods_agree_on_the_sign": "yes"}, "the polar phase's e33, in C/m²": {"r²SCAN+rVV10": 0.26, "r²SCAN": 0.12, "PBEsol": 0.26, "LDA": 0.34, "HSE06": -0.07, "methods_agree_on_the_sign": "no"}, "the polar phase's d33 with its plane clamped, in pm/V": {"r²SCAN+rVV10": 0.56, "r²SCAN": 0.15, "PBEsol": 0.59, "LDA": 0.86, "HSE06": -0.43, "methods_agree_on_the_sign": "no"}, "the tetragonal phase's mean static permittivity": {"r²SCAN+rVV10": -23.3, "r²SCAN": -39.3, "PBEsol": -28.2, "HSE06": -25.2, "methods_agree_on_the_sign": "yes"}, "the monoclinic phase's mean static permittivity": {"r²SCAN+rVV10": 2.0, "r²SCAN": 2.3, "PBEsol": 2.0, "LDA": 1.6, "HSE06": 2.5, "methods_agree_on_the_sign": "yes"}}, "r²SCAN+rVV10_structure_of_the_polar_phase": {"cell_A": [[10.534, 0.0, 0.0], [0.0, 10.104, 0.0], [0.0, 0.0, 10.211]], "fractional_positions": {"Nb": "0.9834 0.9900 0.9958; 0.4812 0.4899 0.5015; 0.5182 0.2591 0.2456; 0.2656 0.4856 0.7582", "Hf": "0.9844 0.9928 0.5012; 0.0213 0.7572 0.2504; 0.9822 0.4934 0.4997; 0.0136 0.2599 0.7500; 0.7403 0.7634 0.4957; 0.7359 0.2571 0.4991; 0.5181 0.7613 0.2611; 0.5034 0.5022 0.9986; 0.5116 0.2524 0.7449; 0.2659 0.9924 0.2486; 0.2374 0.7570 0.0059; 0.2343 0.7615 0.5018; 0.2357 0.2519 0.9969", "Zr": "0.0125 0.7544 0.7481; 0.9869 0.4909 0.0021; 0.0138 0.2622 0.2538; 0.7609 0.9863 0.7507; 0.7672 0.9951 0.2488; 0.7279 0.7568 0.0056; 0.7661 0.5000 0.2473; 0.7378 0.2562 0.9933; 0.4852 0.9883 0.9998; 0.4859 0.9904 0.5045; 0.2626 0.9936 0.7483; 0.2691 0.4942 0.2468; 0.2326 0.2599 0.4995", "Sr": "0.7554 0.4958 0.7487; 0.5034 0.7490 0.7480", "O": "0.8612 0.8501 0.8754; 0.8863 0.8577 0.6240; 0.8694 0.8584 0.3712; 0.8987 0.8657 0.1227; 0.9447 0.5969 0.8357; 0.8315 0.6040 0.5567; 0.9418 0.5904 0.3182; 0.8296 0.5967 0.0800; 0.8820 0.3405 0.8823; 0.8895 0.3472 0.6156; 0.8609 0.3618 0.3734; 0.8894 0.3551 0.1267; 0.9359 0.0814 0.8269; 0.8194 0.0907 0.5673; 0.9326 0.0951 0.3231; 0.8173 0.0829 0.0628; 0.6243 0.9041 0.8851; 0.6381 0.8913 0.6190; 0.6178 0.9018 0.3753; 0.6344 0.8894 0.1323; 0.6432 0.6311 0.8891; 0.5770 0.6373 0.5487; 0.6914 0.6680 0.3237; 0.5740 0.6450 0.1125; 0.5987 0.3667 0.8830; 0.6161 0.3854 0.6055; 0.6038 0.3934 0.3650; 0.6447 0.3880 0.1231; 0.6870 0.1601 0.8120; 0.5724 0.1522 0.5708; 0.6845 0.1669 0.3156; 0.5685 0.1544 0.0846; 0.3494 0.8679 0.8841; 0.3690 0.8667 0.6138; 0.3668 0.8641 0.3721; 0.3878 0.8522 0.1271; 0.4193 0.5546 0.8235; 0.3247 0.5906 0.5788; 0.4322 0.5924 0.3369; 0.3276 0.5897 0.0715; 0.3515 0.3361 0.8638; 0.3810 0.3628 0.6231; 0.3672 0.3574 0.3731; 0.4003 0.3547 0.1250; 0.4347 0.0872 0.8215; 0.3235 0.1039 0.5773; 0.4377 0.1061 0.3173; 0.3172 0.0922 0.0754; 0.1041 0.8846 0.8828; 0.1306 0.8957 0.6265; 0.1175 0.8939 0.3763; 0.1395 0.8947 0.1253; 0.1938 0.6515 0.8191; 0.0766 0.6569 0.5714; 0.1905 0.6621 0.3210; 0.0795 0.6534 0.0799; 0.1225 0.3976 0.8720; 0.1368 0.3942 0.6289; 0.1155 0.3956 0.3749; 0.1424 0.3814 0.1238; 0.1743 0.1535 0.8267; 0.0705 0.1564 0.5735; 0.1834 0.1575 0.3208; 0.0612 0.1435 0.0669"}}, "notes_on_the_results": {"doubts": ["In every method the tetragonal cell has distorted with the cell's own period, and only 31 to 35% of the Hf and Zr that could have eight bonds keep them. That can halve its permittivity."]}, "run_times": ["one phase's search with PET-MAD, and its r²SCAN+rVV10 relaxations in our DFT code, 6 runs (96 atoms): 146 to 508 s each on 8 vCPUs (AMD EPYC, Intel Xeon).", "r²SCAN+rVV10 relaxations and responses to fields and strains, for 3 phases, in our DFT code (96 atoms): 5,346 s on 16 vCPUs (AMD EPYC 9755).", "the phases relaxed again in r²SCAN, in our DFT code, with steps from PET-MAD (96 atoms): 201 s on 8 vCPUs (AMD EPYC).", "r²SCAN relaxations and responses to fields and strains, for 3 phases, in our DFT code (96 atoms): 2,133 s on 16 vCPUs (Intel Xeon).", "the phases relaxed again in PBEsol, in our DFT code, with steps from PET-MAD (96 atoms): 149 s on 8 vCPUs (AMD EPYC).", "PBEsol relaxations and responses to fields and strains, for 3 phases, in our DFT code (96 atoms): 3,702 s on 16 vCPUs (Intel Xeon).", "the phases relaxed again in LDA, in our DFT code, with steps from PET-MAD (96 atoms): 244 s on 8 vCPUs (AMD EPYC).", "LDA relaxations and responses to fields and strains, for 2 phases, in our DFT code (96 atoms): 870 s on 16 vCPUs (AMD EPYC).", "HSE06 relaxations and responses to fields and strains, for 3 phases, in our DFT code (96 atoms): 497 s on one H100."]}